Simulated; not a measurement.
{"formula": "La2Pd3Al2", "space_group": "Cmcm", "property": "optical response and colour of a metal", "method": {"name": "r²SCAN", "program": "dft", "known_error": "In our tests on 21 metals, its reflectance near 633 nm missed the measured one by 4 percentage points in the median, but by 19 to 28 in copper, TiN and AuAl₂, and in an earlier test by 38 in VN."}, "notes": ["The spectrum is that of independent particles, without local fields or spin–orbit coupling. The free electrons' damping isn't calculated, but taken as 0.1 eV. The transitions between bands are smeared by 0.1 eV, and their lifetimes, which would smooth peaks and dips, are left out.", "A reflectance is a flat surface's at normal incidence, and the colour is that of its mirror reflection in daylight. They and ε are means over polarisations. The film is free-standing and has that mean ε, and the sunlight is AM1.5G. The sphere is far smaller than the wavelength, and a value for a range is a mean over photon energy. The dip is the lowest clear local minimum from 390 to 750 nm, and its place is only rough.", "r²SCAN misplaces the f levels of La, so the transitions from or to them are unreliable.", "The lowest plasmon is taken as the first energy at which ε₁ rises through zero with an ε₂ under 2, or under 5 if that zero is sharp. The strongest peak of energy loss can lie far higher. Over 8 eV ε₁ often grazes zero, so the plasmon can be many eV wide, and another zero could have counted. Its energy hasn't been tested against measurement."], "structure": {"cell": {"a": 4.21, "b": 19.112, "c": 7.44}, "sites": [["La", "4c", 0, 0.0669, 0.25], ["La", "4c", 0, 0.859, 0.25], ["Pd", "4c", 0, 0.2304, 0.25], ["Pd", "8f", 0, 0.4313, 0.037], ["Al", "8f", 0, 0.2991, 0.5583]], "relaxed_in": "r²SCAN", "starting_structure": "a calculated one from the Alexandria database"}, "values": {"unscreened_plasma_energy_of_free_electrons_eV": 3.08, "least_unscreened_plasma_energy_over_polarisations_eV": 2.61, "polarisation_of_plasmon_and_onset": "along a", "lowest_plasmon_eV": 12.41, "interband_onset_eV": null, "reflectance_percent": {"450 nm": 47, "550 nm": 48, "633 nm": 51, "650 nm": 53}, "permittivity_at_633_nm": {"ε1": -1.1, "ε2": 15}, "dip_in_reflectance": {"wavelength_nm": 480, "reflectance_percent": 46}, "interband_ε2": {"0.5 eV": 70, "0.75 eV": 39, "1 eV": 31, "1.25 eV": 26, "1.5 eV": 21, "2 eV": 15, "3 eV": 14, "5 eV": 7.1}, "plasmonic_quality_−ε1/ε2_at_633_nm": 0.08, "colour_CIELAB": {"L*": 75, "a*": 1, "b*": 1, "C*": 2}, "sunlight_absorbed_by_an_opaque_piece_percent": 44, "daylight_through_a_10_nm_film_percent": 30, "width_of_hyperbolic_range_eV": 0.0, "absorption_of_a_small_sphere_in_water_um2_per_um3": {"400 to 700 nm": 17, "700 to 1350 nm": 6.1}, "mean_interband_ε2_from_800_to_2500_nm": 34}, "ground_state": {"method": "r²SCAN", "program": "dft", "energy_above_hull_meV_per_atom": 3, "magnetic_order": "none"}, "notes_on_the_results": {"notes": ["The free electrons' plasma energy is 3.08 eV (3.5 along a, 2.6 along b and 3.0 along c). The plasmon is given for light polarised along a, where the crystal conducts best. That polarisation's ε₁ first rises through zero at 1.94 eV, but with an ε₂ of 14 that is too damped to count as a plasmon. The lowest zero that is sharp, or has little loss, is the plasmon at 12.41 eV.", "For light polarised along a, the ε₂ of the transitions between bands is already over 1 at 0.3 eV, the lowest energy that is looked at, so no onset is given. A clear window, in which it stays under 1 just above the plasmon, is looked for only where the plasmon lies under 5 eV.", "At 633 nm, depending on the polarisation, it reflects 48% along a, 52% along b and 53% along c, a contrast of 5 points.", "The absorption of a small sphere of it in water has no strong, clear peak between 0.5 and 5 eV, but rises to 69 μm² per μm³ by 5 eV. The sphere's plasmon needs ε₁ near −3.5 and a small ε₂.", "From 2.14 eV to 3.28 eV, ε₁ is negative for one polarisation and positive for another, and that is the widest of several such stretches. But to count as hyperbolic it has to be larger in size than ε₂ in both, and no such range is 0.05 eV wide. Within that stretch it comes nearest at 3.05 eV, where ε is 1.9 + 14i along a, −2.0 + 15i along b and −1.1 + 15i along c."]}, "run_times": {"this_property": ["r²SCAN single point with independent-particle optics (14 atoms, 200 k-points, 100-point k-mesh for the optics, 247 bands, k·p interpolation between the k-points): 3.2 min on 4 vCPUs (AMD EPYC)."]}}